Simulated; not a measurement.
{"formula": "InTiTaO6", "space_group": "P-31c", "property": "orbital make-up of the electronic states", "method": {"name": "r²SCAN, with Löwdin's projections of the states", "program": "our DFT code", "known_error": "In our tests on 61 crystals, our DFT code and VASP agreed within 0.05 eV on a centre and 1 point on a share nine times in ten, but another choice of orbitals often changes a share by 10 to 60% of itself, and typically moves a centre by 0.1 eV, or by 0.3 for an early metal's d and 0.7 for a metal's p."}, "notes": ["Our DFT code projects the states on free atoms' orbitals, made orthogonal by Löwdin's method, and our own script averages over energy, so counts and shares are approximate.", "A shell's centre is the mean energy of the middle 80% of its filled states, over all its element's atoms, and its marks are the means around their 10% and 90% points. Its count includes its share of the bonds, so a formally empty shell has one too.", "What a shell has below the lowest energy that is counted, as in the 2s bands of N, O and F, is left out, so its count can be short.", "Energies are from the valence-band top, and states are counted down to −12 eV, or −17 for In 5s. A shell may have gaps between its marks, so its centre is a mean and needn't be a level. Weight in a distant band can pull a mark far out, and the centre too.", "The shares of the highest filled and the lowest empty state are means over any states that are degenerate with them. Those within 0.3 eV can differ, since a flatter band nearby can outweigh that state.", "The rest of the states lies in shells that aren't named, such as most elements' outer s, or in no orbital, as between the atoms. Most metals' empty p shells aren't projected on, so their neighbours' counts and shares take in part of that weight.", "These states are calculated without spin–orbit coupling, which would split In 5p and Ta 5d.", "The remaining notes are on the crystal's structure and ground state.", "In a wide-gap oxide of Ti, V, Nb, Ta, Mo or W, the gap in r²SCAN is typically 0 to 15% below the measured edge of absorption, by our tests."], "structure": {"cell": {"a": 5.138, "c": 9.156}, "sites": [["In", "2b", 0, 0, 0], ["Ti", "2c", "1/3", "2/3", 0.25], ["Ta", "2d", "2/3", "1/3", 0.25], ["O", "12i", 0.0032, 0.3544, 0.135]], "relaxed_in": "r²SCAN", "starting_structure": "a calculated one from the Alexandria database"}, "values": {"filled_shells": {"In 5s": {"electrons_per_atom": 0.5, "centre_eV": -5.05, "lower_mark_eV": -5.8, "upper_mark_eV": -2.5}, "In 5p": {"electrons_per_atom": 0.7, "centre_eV": -3.58, "lower_mark_eV": -4.6, "upper_mark_eV": -1.4}, "Ti 3d": {"electrons_per_atom": 1.9, "centre_eV": -3.02, "lower_mark_eV": -4.7, "upper_mark_eV": -1.3}, "Ta 5d": {"electrons_per_atom": 2.3, "centre_eV": -3.55, "lower_mark_eV": -5.0, "upper_mark_eV": -1.6}, "O 2p": {"electrons_per_atom": 4.9, "centre_eV": -2.2, "lower_mark_eV": -4.4, "upper_mark_eV": -0.4}}, "shares_within_0.3_eV_of_the_valence_band_top_percent": {"O 2p": 96, "Ti 3d": 1, "Ta 5d": 1, "the rest": 1}, "shares_within_0.3_eV_of_the_conduction_band_bottom_percent": {"Ti 3d": 55, "In 5s": 16, "O 2p": 12, "Ta 5d": 11, "In 5p": 2, "the rest": 4}, "shares_of_the_highest_filled_state_percent": {"O 2p": 98, "the rest": 1}, "shares_of_the_lowest_empty_state_percent": {"Ti 3d": 49, "In 5s": 23, "Ta 5d": 11, "O 2p": 9, "In 5p": 3, "the rest": 4}}, "ground_state": {"method": "r²SCAN", "program": "our DFT code", "energy_above_hull_meV_per_atom": 41, "magnetic_order": "none"}, "run_times": {"this_property": ["Our DFT code, r²SCAN single point with density of states (18 atoms, 108 k-points, 1,014-point k-mesh for the density of states): 17 s on 16 vCPUs (AMD EPYC)."]}}